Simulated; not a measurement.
{"formula": "Tl2ZrBr5F", "space_group": "I4mm", "property": "Bader charges", "method": {"name": "r²SCAN+rVV10, with Bader's analysis of the density", "program": "our DFT code", "known_error": "In our tests on over 100 crystals, our DFT code's and VASP's mean charges of an element differed by 0.01 e in the median, and by about 0.3 e at most, in perchlorates, where our DFT code's match a calculation with all the electrons."}, "notes": ["A Bader charge is not an oxidation state: in a salt it's usually smaller, and in an alloy it also counts how the atoms share the space.", "Our own script averages the atoms' charges, and gives any maximum of the density on a bond between two like atoms of a non-metal or metalloid to those atoms.", "The values leave out spin–orbit coupling.", "The remaining notes are on the crystal's structure and ground state.", "The gap of a halide in r²SCAN+rVV10 is typically 25 to 35% too narrow, by our tests."], "caution": "The crystal's structure or ground state is in some doubt; see the notes after the results.", "structure": {"cell": {"a": 7.48, "c": 9.688}, "sites": [["Tl", "4b", 0, 0.5, 0], ["Zr", "2a", 0, 0, 0.2559], ["Br", "2a", 0, 0, 0.9859], ["Br", "8c", 0.2494, 0.2494, 0.2464], ["F", "2a", 0, 0, 0.456]], "relaxed_in": "r²SCAN+rVV10", "starting_structure": "a calculated one from the Alexandria database"}, "values": {"mean_charges_e": {"Tl": 0.77, "Zr": 2.4, "Br": -0.64, "F": -0.72}, "mean_basin_volumes_Å3": {"Tl": 32.8, "Zr": 11.9, "Br": 34.8, "F": 19.2}}, "ground_state": {"method": "r²SCAN+rVV10", "program": "our DFT code", "energy_above_hull_meV_per_atom": 63, "magnetic_order": "none"}, "notes_on_the_results": {"notes": ["The remaining notes are on the crystal's structure and ground state.", "The crystal's relaxation moved far from the starting structure.", "The crystal's strongest bonds, judged by their lengths, formed layers before its relaxation, and now form a three-dimensional network."]}, "run_times": {"this_property": ["Our DFT code, r²SCAN+rVV10 single point with Bader charges (9 atoms, 144 k-points): 30 s on 4 vCPUs (Intel Xeon)."]}}